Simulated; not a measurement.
{"formula": "YScO3", "space_group": "P6_3cm", "property": "point defect", "of": {"defect": "F on O's site", "site": ["O", "6c", 0.3588, 0, 0.4392]}, "method": {"name": "HSE06 supercell at one k-point, with the atoms held where r²SCAN left them after a search in PBEsol, and corrected for its size", "program": "VASP 6.6.1, with our DFT code for the band gap and the permittivities, and pydefect 0.10.1 for the correction"}, "notes": ["Only the nearest neighbours are listed, so longer bonds may be left out.", "The remaining notes are on the crystal's structure and ground state.", "The gap in r²SCAN is typically 20 to 30% too narrow, by our tests."], "caution": "Some of these results are doubtful; see the notes after them.", "structure": {"cell": {"a": 6.168, "c": 12.178}, "sites": [["Y", "2a", 0, 0, 0], ["Y", "4b", "1/3", "2/3", 0.0382], ["Sc", "6c", 0.3337, 0, 0.2726], ["O", "2a", 0, 0, 0.2979], ["O", "4b", "1/3", "2/3", 0.2532], ["O", "6c", 0.3081, 0, 0.105], ["O", "6c", 0.3588, 0, 0.4392]], "relaxed_in": "r²SCAN", "starting_structure": "a calculated one from the Materials Project"}, "values": {"host_band_gap_eV": 4.88, "stable_charges": [1, 0], "further_charges_may_be_stable": true, "transition_levels": [{"charges": "+1/0", "above_valence_band_eV": null, "below_conduction_band_eV": null}]}, "ground_state": {"method": "r²SCAN", "program": "our DFT code", "energy_above_hull_meV_per_atom": 24, "magnetic_order": "none"}, "notes_on_the_results": {"notes": ["Charges from +1 to −1 were calculated, in a supercell of 90 atoms whose images lie 10.7 Å apart. There, at one mean-value k-point, away from Γ, VASP relaxed twelve defect structures with PBEsol, and then, with r²SCAN, the best at each charge that the defect held. A relaxation stops, often at its first step in the second functional, once it is predicted to gain under 4 meV more in the first or 8 meV in the second, and that gain is counted. One that runs out of steps may have up to 50 meV left. The size correction (after Kumagai and Oba) uses a static permittivity of 13.2 to 19.0 by axis. Of three sites it is on the one that is lowest at a charge of +1, by 0.90 and 1.05 eV in PBEsol. Its other charges were started only there, and on another site its levels may differ. Of the four sites that O has, only three were calculated.", "VASP then ran HSE06 on two of the defect's structures and on the perfect cell, with the atoms held. Those are the states that were stable in r²SCAN or might become so, and the hybrid hasn't tested any other charge. The valence-band top is the perfect cell's highest level, moved by r²SCAN's step from its k-point to the true top, and the gap of 4.9 eV is HSE06's by our DFT code.", "A carrier that is widely spread in r²SCAN isn't shown to be localised in the hybrid. In so small a cell its exchange with itself and the size correction then make its level too deep, so that isn't settled.", "As the Fermi level rises through the gap, the defect's charge goes from +1 to 0. (+1/0) isn't settled, and came out 4.67 eV above the valence-band top and 0.20 eV below the conduction-band bottom. No negative state was found to be stable in the gap.", "Counting from the valence-band top, the study from r²SCAN's energies, in the same gap, has (+1/0) not settled.", "At a charge of +1, it has 1 Sc at 2.18 Å and 3 Y at 2.44 to 2.46 Å, where O had 1 Sc at 2.03 Å and 3 Y at 2.32 Å. At a charge of 0, with one unpaired electron, it has 1 Sc at 2.18 Å and 3 Y at 2.43 to 2.46 Å, where O had 1 Sc at 2.03 Å and 3 Y at 2.32 Å.", "At a charge of 0 the structure wasn't relaxed in the hybrid, and may spread the electron too far in so polar a crystal, so its level may be deeper.", "At a charge of −1 the extra electrons spread widely from each of the search's usual starting structures that settled in PBEsol, whose conduction band lies too low. So four distorted starting structures were relaxed again at a k-point where that band lies 0.42 eV higher. None gave a settled structure with those electrons localised in the gap. A DX centre isn't ruled out.", "HSE06 often makes so wide a gap too narrow, by a few tenths of an eV or, in the widest, by over 2 eV, so levels may lie further from one edge or both than is given, and one just inside the true gap may be missed.", "The remaining notes are on the crystal's structure and ground state.", "Another structure of this formula, one from the Materials Project in space group Pnma, lies 9 meV per atom below the crystal."], "on_the_method": {"known_error": "Twenty donors' levels were 0.13 eV from measured ones on average, but the eight deeper than 0.1 eV were 0.3 off and the worst 1.2."}}, "run_times": {"this_property": ["Our DFT code, r²SCAN single point (30 atoms, 32 k-points): 16 s on 4 vCPUs (AMD EPYC).", "Our DFT code, HSE06 single point with band energies (30 atoms, 18 k-points, bands at 1 k-point): 80 s on 16 vCPUs (AMD EPYC).", "Our DFT code, r²SCAN single point with band energies (30 atoms, 75 k-points, bands at 4 k-points): 20 s on 4 vCPUs (AMD EPYC).", "Our DFT code, r²SCAN DFPT Γ-point phonons, permittivity and Born charges with their ground state (30 atoms, 32 k-points, further k-points of its own for the field's response): 98 s on 16 vCPUs (AMD EPYC).", "pydefect, finite-size charge corrections, 15 runs: 2 to 3 s each on 4 vCPUs, summing to 39 s.", "Its runs, timed or not, include those on the perfect crystal, and the semilocal search for the defect's structures."]}}